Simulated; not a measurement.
{"material": "amorphous Ti₀.₇Nd₀.₃O₁.₈₅ on GaN", "family": "amorphous insulators on GaN and silicon carbide", "design": {"channel": "GaN", "host": "Ti", "guest": "Nd", "share": 0.3, "nitrogen": 0}, "what": "one periodic stack of amorphous Ti₀.₇Nd₀.₃O₁.₈₅ and GaN(0001), with two interfaces", "formula": "Ga120Nd12Ti28H18N120O83", "method": "Quenched from the melt with the learned potential PET-MAD, and partly relaxed in r²SCAN (our DFT code) with the channel's inner planes held. The barriers use this stack's line-up, HSE06 edges for the channel, and dielectric-dependent PBE0 edges for the vibrating glass. The channel is two mirrored halves, whose backs are capped with hydrogen and face each other across a gap.", "check_against_measurements": {"summary": "Barriers for holes were compared with 18 photoemission values from three groups, mostly of simple oxides on GaN. A change of insulator within one group's values was 0.63 eV off, against 1.03 eV for predicting no change, but among the metal oxides alone it was hardly better than predicting no change. Barriers for electrons failed the same check (1.6 eV off, no better than no change), and oxynitrides, the interface's own dipole and the other properties are unchecked.", "properties": {"barrier for holes": {"bar": "missed, with an error in a change of 0.63 eV, where 0.5 was allowed and predicting no change gives 1.03", "least_change_taken_as_resolved": "0.65 eV"}}, "failed": {"barrier for electrons": "an error in a change of 1.63 eV, against a bar of 0.50 and 1.60 for predicting no change"}}, "known_limit": "Against 12 measured cases on GaN and SiC, ten of this method's conduction edges were within about 0.8 eV, as often high as low. MgO's was about 3 eV too low, and that of an oxide of Al and Ti 1.5 eV too high. So a change in the barrier for electrons between insulators was no better than predicting none. Where our DFT code holds a lanthanide's 4f shell in the core, it uses pslibrary's PAW files with an added f projector. That projector was set by agreement with VASP, so a repeat in VASP isn't wholly independent.", "caveats": ["The learned potential treated Nd as La. DFT has Nd with its 4f shell in the core, so the edges leave out any 4f levels.", "By our own rule, a cell is partly crystallised if its cations' strongest Bragg peak is over half a perfect crystal's. Glassy ones have 0.15 to 0.4 of it, and some lie between.", "The hybrid's gaps of these glasses can miss those of real films by about 2 eV either way. Silica's is 9.9 eV against a measured 8.9 (Afanas'ev and Stesmans, 2000), and MgO's barriers on GaN are 2.3 eV for holes and 0.1 for electrons, against a measured 1.2 and 2.8 (Supardan and colleagues, 2019)."], "against_photoemission": "This very pair wasn't compared. In the check's TiO₂ on GaN, the insulator's conduction edge over the channel's valence edge is 0.53 eV above one group's measured value, and the barrier for holes is 0.34 eV above one group's measured value. This design may miss by another amount.", "quench_ps": 13.8, "partly_crystallised": false, "strongest_bragg_peak_of_the_cations": 0.215, "barriers_ev": {"electrons": 0.94, "holes": 0.867}, "r2scan_gap_at_one_k_point_ev": 2.152, "largest_force_left_ev_angstrom": 0.261, "structure_from_learned_potential": {"lattice_angstrom": [[9.567, 5.524, 0.0], [-9.567, 5.524, 0.0], [0.0, 0.0, 46.618]], "sites_fractional": [["Ga", 0.9996, 0.4995, 0.6009], ["Ga", 0.1645, 0.8355, 0.5989], ["Ga", 0.9989, 0.0001, 0.6014], ["Ga", 0.1659, 0.3305, 0.601], ["Ga", 0.3302, 0.6669, 0.6012], ["Ga", 0.3278, 0.1607, 0.6033], ["Ga", 0.4982, 0.5002, 0.5949], ["Ga", 0.6685, 0.8412, 0.6043], ["Ga", 0.5018, 0.0, 0.6036], ["Ga", 0.6603, 0.3278, 0.6024], ["Ga", 0.8367, 0.6686, 0.6024], ["Ga", 0.837, 0.1711, 0.6004], ["N", 0.1644, 0.6669, 0.5872], ["N", 0.3371, 0.001, 0.5883], ["N", 0.1664, 0.1643, 0.5871], ["N", 0.3319, 0.5001, 0.5874], ["N", 0.4999, 0.8322, 0.5889], ["N", 0.494, 0.3305, 0.5883], ["N", 0.6675, 0.6704, 0.5903], ["N", 0.8324, 0.0012, 0.588], ["N", 0.666, 0.1656, 0.588], ["N", 0.8277, 0.4965, 0.5889], ["N", 0.9963, 0.834, 0.5867], ["N", 0.005, 0.3382, 0.5869], ["Ga", 0.1662, 0.6664, 0.5457], ["Ga", 0.3348, 0.0006, 0.5464], ["Ga", 0.1668, 0.1659, 0.546], ["Ga", 0.3313, 0.4998, 0.5452], ["Ga", 0.5005, 0.8338, 0.5468], ["Ga", 0.4989, 0.3308, 0.5457], ["Ga", 0.6689, 0.6696, 0.5462], ["Ga", 0.8335, 0.0002, 0.5463], ["Ga", 0.6662, 0.1659, 0.5464], ["Ga", 0.8324, 0.4993, 0.5466], ["Ga", 0.9996, 0.834, 0.5455], ["Ga", 0.0008, 0.334, 0.5456], ["N", 0.0, 0.5, 0.5324], ["N", 0.1667, 0.8333, 0.5324], ["N", 0.0, 0.0, 0.5324], ["N", 0.1667, 0.3333, 0.5324], ["N", 0.3333, 0.6667, 0.5324], ["N", 0.3333, 0.1667, 0.5324], ["N", 0.5, 0.5, 0.5324], ["N", 0.6667, 0.8333, 0.5324], ["N", 0.5, 0.0, 0.5324], ["N", 0.6667, 0.3333, 0.5324], ["N", 0.8333, 0.6667, 0.5324], ["N", 0.8333, 0.1667, 0.5324], ["Ga", 0.0, 0.5, 0.4904], ["Ga", 0.1667, 0.8333, 0.4904], ["Ga", 0.0, 0.0, 0.4904], ["Ga", 0.1667, 0.3333, 0.4904], ["Ga", 0.3333, 0.6667, 0.4904], ["Ga", 0.3333, 0.1667, 0.4904], ["Ga", 0.5, 0.5, 0.4904], ["Ga", 0.6667, 0.8333, 0.4904], ["Ga", 0.5, 0.0, 0.4904], ["Ga", 0.6667, 0.3333, 0.4904], ["Ga", 0.8333, 0.6667, 0.4904], ["Ga", 0.8333, 0.1667, 0.4904], ["N", 0.1667, 0.6667, 0.4767], ["N", 0.3333, 1.0, 0.4767], ["N", 0.1667, 0.1667, 0.4767], ["N", 0.3333, 0.5, 0.4767], ["N", 0.5, 0.8333, 0.4767], ["N", 0.5, 0.3333, 0.4767], ["N", 0.6667, 0.6667, 0.4767], ["N", 0.8333, 1.0, 0.4767], ["N", 0.6667, 0.1667, 0.4767], ["N", 0.8333, 0.5, 0.4767], ["N", 0.0, 0.8333, 0.4767], ["N", 1.0, 0.3333, 0.4767], ["Ga", 0.1667, 0.6667, 0.4347], ["Ga", 0.3333, 1.0, 0.4347], ["Ga", 0.1667, 0.1667, 0.4347], ["Ga", 0.3333, 0.5, 0.4347], ["Ga", 0.5, 0.8333, 0.4347], ["Ga", 0.5, 0.3333, 0.4347], ["Ga", 0.6667, 0.6667, 0.4347], ["Ga", 0.8333, 1.0, 0.4347], ["Ga", 0.6667, 0.1667, 0.4347], ["Ga", 0.8333, 0.5, 0.4347], ["Ga", 0.0, 0.8333, 0.4347], ["Ga", 1.0, 0.3333, 0.4347], ["N", 0.0, 0.5, 0.421], ["N", 0.1667, 0.8333, 0.421], ["N", 0.0, 0.0, 0.421], ["N", 0.1667, 0.3333, 0.421], ["N", 0.3333, 0.6667, 0.421], ["N", 0.3333, 0.1667, 0.421], ["N", 0.5, 0.5, 0.421], ["N", 0.6667, 0.8333, 0.421], ["N", 0.5, 0.0, 0.421], ["N", 0.6667, 0.3333, 0.421], ["N", 0.8333, 0.6667, 0.421], ["N", 0.8333, 0.1667, 0.421], ["Ga", 0.0, 0.5, 0.379], ["Ga", 0.1667, 0.8333, 0.379], ["Ga", 0.0, 0.0, 0.379], ["Ga", 0.1667, 0.3333, 0.379], ["Ga", 0.3333, 0.6667, 0.379], ["Ga", 0.3333, 0.1667, 0.379], ["Ga", 0.5, 0.5, 0.379], ["Ga", 0.6667, 0.8333, 0.379], ["Ga", 0.5, 0.0, 0.379], ["Ga", 0.6667, 0.3333, 0.379], ["Ga", 0.8333, 0.6667, 0.379], ["Ga", 0.8333, 0.1667, 0.379], ["N", 0.1667, 0.6667, 0.3653], ["N", 0.3333, 1.0, 0.3653], ["N", 0.1667, 0.1667, 0.3653], ["N", 0.3333, 0.5, 0.3653], ["N", 0.5, 0.8333, 0.3653], ["N", 0.5, 0.3333, 0.3653], ["N", 0.6667, 0.6667, 0.3653], ["N", 0.8333, 1.0, 0.3653], ["N", 0.6667, 0.1667, 0.3653], ["N", 0.8333, 0.5, 0.3653], ["N", 0.0, 0.8333, 0.3653], ["N", 1.0, 0.3333, 0.3653], ["H", 0.3333, 1.0, 0.3434], ["H", 0.1667, 0.1667, 0.3434], ["H", 0.3333, 0.5, 0.3434], ["H", 0.5, 0.8333, 0.3434], ["H", 0.6667, 0.6667, 0.3434], ["H", 0.6667, 0.1667, 0.3434], ["H", 0.8333, 0.5, 0.3434], ["H", 0.0, 0.8333, 0.3434], ["H", 1.0, 0.3333, 0.3434], ["Ga", 0.0004, 0.4966, 0.999], ["Ga", 0.1674, 0.8297, 0.0008], ["Ga", 0.0002, 0.9994, 0.0029], ["Ga", 0.1661, 0.3283, 0.9985], ["Ga", 0.3339, 0.6647, 0.0023], ["Ga", 0.331, 0.1637, 0.9992], ["Ga", 0.4999, 0.497, 0.9984], ["Ga", 0.6672, 0.8251, 0.9991], ["Ga", 0.4986, 0.9944, 0.0001], ["Ga", 0.6667, 0.3311, 0.0008], ["Ga", 0.838, 0.6653, 0.0022], ["Ga", 0.8314, 0.1609, 0.9997], ["N", 0.1638, 0.6623, 0.014], ["N", 0.3331, 0.9985, 0.0134], ["N", 0.1681, 0.1661, 0.0142], ["N", 0.3321, 0.4952, 0.013], ["N", 0.503, 0.8311, 0.014], ["N", 0.4986, 0.3294, 0.0128], ["N", 0.6669, 0.6597, 0.014], ["N", 0.8314, 0.9965, 0.0137], ["N", 0.6648, 0.1622, 0.0133], ["N", 0.8342, 0.4954, 0.0142], ["N", 0.0041, 0.8342, 0.0149], ["N", 0.0001, 0.3286, 0.0128], ["Ga", 0.1657, 0.6658, 0.056], ["Ga", 0.3335, 0.0002, 0.0555], ["Ga", 0.1676, 0.1674, 0.0559], ["Ga", 0.3333, 0.4987, 0.0553], ["Ga", 0.5011, 0.8335, 0.0558], ["Ga", 0.4998, 0.3332, 0.0552], ["Ga", 0.6662, 0.6656, 0.0556], ["Ga", 0.8324, 0.9995, 0.0557], ["Ga", 0.6665, 0.166, 0.0556], ["Ga", 0.8338, 0.4991, 0.0559], ["Ga", 0.0008, 0.8335, 0.0565], ["Ga", 0.0004, 0.3327, 0.0551], ["N", 0.0, 0.5, 0.0694], ["N", 0.1667, 0.8333, 0.0694], ["N", 0.0, 0.0, 0.0694], ["N", 0.1667, 0.3333, 0.0694], ["N", 0.3333, 0.6667, 0.0694], ["N", 0.3333, 0.1667, 0.0694], ["N", 0.5, 0.5, 0.0694], ["N", 0.6667, 0.8333, 0.0694], ["N", 0.5, 0.0, 0.0694], ["N", 0.6667, 0.3333, 0.0694], ["N", 0.8333, 0.6667, 0.0694], ["N", 0.8333, 0.1667, 0.0694], ["Ga", 0.0, 0.5, 0.1114], ["Ga", 0.1667, 0.8333, 0.1114], ["Ga", 0.0, 0.0, 0.1114], ["Ga", 0.1667, 0.3333, 0.1114], ["Ga", 0.3333, 0.6667, 0.1114], ["Ga", 0.3333, 0.1667, 0.1114], ["Ga", 0.5, 0.5, 0.1114], ["Ga", 0.6667, 0.8333, 0.1114], ["Ga", 0.5, 0.0, 0.1114], ["Ga", 0.6667, 0.3333, 0.1114], ["Ga", 0.8333, 0.6667, 0.1114], ["Ga", 0.8333, 0.1667, 0.1114], ["N", 0.1667, 0.6667, 0.1252], ["N", 0.3333, 1.0, 0.1252], ["N", 0.1667, 0.1667, 0.1252], ["N", 0.3333, 0.5, 0.1252], ["N", 0.5, 0.8333, 0.1252], ["N", 0.5, 0.3333, 0.1252], ["N", 0.6667, 0.6667, 0.1252], ["N", 0.8333, 1.0, 0.1252], ["N", 0.6667, 0.1667, 0.1252], ["N", 0.8333, 0.5, 0.1252], ["N", 0.0, 0.8333, 0.1252], ["N", 1.0, 0.3333, 0.1252], ["Ga", 0.1667, 0.6667, 0.1671], ["Ga", 0.3333, 1.0, 0.1671], ["Ga", 0.1667, 0.1667, 0.1671], ["Ga", 0.3333, 0.5, 0.1671], ["Ga", 0.5, 0.8333, 0.1671], ["Ga", 0.5, 0.3333, 0.1671], ["Ga", 0.6667, 0.6667, 0.1671], ["Ga", 0.8333, 1.0, 0.1671], ["Ga", 0.6667, 0.1667, 0.1671], ["Ga", 0.8333, 0.5, 0.1671], ["Ga", 0.0, 0.8333, 0.1671], ["Ga", 1.0, 0.3333, 0.1671], ["N", 0.0, 0.5, 0.1809], ["N", 0.1667, 0.8333, 0.1809], ["N", 0.0, 0.0, 0.1809], ["N", 0.1667, 0.3333, 0.1809], ["N", 0.3333, 0.6667, 0.1809], ["N", 0.3333, 0.1667, 0.1809], ["N", 0.5, 0.5, 0.1809], ["N", 0.6667, 0.8333, 0.1809], ["N", 0.5, 0.0, 0.1809], ["N", 0.6667, 0.3333, 0.1809], ["N", 0.8333, 0.6667, 0.1809], ["N", 0.8333, 0.1667, 0.1809], ["Ga", 0.0, 0.5, 0.2228], ["Ga", 0.1667, 0.8333, 0.2228], ["Ga", 0.0, 0.0, 0.2228], ["Ga", 0.1667, 0.3333, 0.2228], ["Ga", 0.3333, 0.6667, 0.2228], ["Ga", 0.3333, 0.1667, 0.2228], ["Ga", 0.5, 0.5, 0.2228], ["Ga", 0.6667, 0.8333, 0.2228], ["Ga", 0.5, 0.0, 0.2228], ["Ga", 0.6667, 0.3333, 0.2228], ["Ga", 0.8333, 0.6667, 0.2228], ["Ga", 0.8333, 0.1667, 0.2228], ["N", 0.1667, 0.6667, 0.2366], ["N", 0.3333, 1.0, 0.2366], ["N", 0.1667, 0.1667, 0.2366], ["N", 0.3333, 0.5, 0.2366], ["N", 0.5, 0.8333, 0.2366], ["N", 0.5, 0.3333, 0.2366], ["N", 0.6667, 0.6667, 0.2366], ["N", 0.8333, 1.0, 0.2366], ["N", 0.6667, 0.1667, 0.2366], ["N", 0.8333, 0.5, 0.2366], ["N", 0.0, 0.8333, 0.2366], ["N", 1.0, 0.3333, 0.2366], ["H", 0.3333, 1.0, 0.2585], ["H", 0.1667, 0.1667, 0.2585], ["H", 0.3333, 0.5, 0.2585], ["H", 0.5, 0.8333, 0.2585], ["H", 0.6667, 0.6667, 0.2585], ["H", 0.6667, 0.1667, 0.2585], ["H", 0.8333, 0.5, 0.2585], ["H", 0.0, 0.8333, 0.2585], ["H", 1.0, 0.3333, 0.2585], ["O", 0.5914, 0.0066, 0.8751], ["O", 0.7421, 0.6033, 0.8635], ["Nd", 0.736, 0.9939, 0.8373], ["Nd", 0.8539, 0.0989, 0.7425], ["O", 0.4697, 0.9773, 0.9603], ["O", 0.6907, 0.8782, 0.6439], ["O", 0.4491, 0.4598, 0.8524], ["O", 0.455, 0.7158, 0.8594], ["Ti", 0.2948, 0.6715, 0.6757], ["Nd", 0.7462, 0.9451, 0.9245], ["O", 0.7955, 0.2689, 0.7512], ["O", 0.6744, 0.7532, 0.82], ["O", 0.0069, 0.7502, 0.8292], ["O", 0.2198, 0.7091, 0.8542], ["O", 0.3537, 0.9371, 0.9072], ["Ti", 0.4596, 0.2107, 0.8051], ["O", 0.8117, 0.1581, 0.9591], ["O", 0.4232, 0.0909, 0.6893], ["Ti", 0.3545, 0.694, 0.8254], ["O", 0.9489, 0.2097, 0.8557], ["Ti", 0.3228, 0.8162, 0.9415], ["O", 0.1346, 0.4246, 0.8896], ["Ti", 0.1423, 0.9767, 0.7478], ["O", 0.4985, 0.4949, 0.9589], ["O", 0.2719, 0.2817, 0.9048], ["O", 0.3087, 0.6342, 0.6394], ["Ti", 0.8857, 0.3317, 0.6664], ["O", 0.7523, 0.9695, 0.7844], ["O", 0.6787, 0.3313, 0.9601], ["O", 0.9929, 0.5104, 0.6413], ["O", 0.2346, 0.7421, 0.7986], ["O", 0.9346, 0.5521, 0.7917], ["O", 0.9399, 0.6787, 0.6944], ["Ti", 0.2662, 0.9663, 0.6691], ["O", 0.0242, 0.3964, 0.6912], ["Ti", 0.5921, 0.7892, 0.7869], ["O", 0.0976, 0.979, 0.7864], ["Ti", 0.7635, 0.5317, 0.7078], ["Ti", 0.1487, 0.1598, 0.6605], ["O", 0.1707, 0.3042, 0.9584], ["Ti", 0.438, 0.8518, 0.8854], ["O", 0.1407, 0.9866, 0.6877], ["Ti", 0.6247, 0.9598, 0.6689], ["O", 0.1997, 0.7644, 0.6814], ["O", 0.2881, 0.1166, 0.6421], ["O", 0.6599, 0.7117, 0.7623], ["Nd", 0.2667, 0.399, 0.7798], ["O", 0.1825, 0.3077, 0.6393], ["Nd", 0.8808, 0.8689, 0.6835], ["O", 0.0281, 0.1591, 0.6903], ["O", 0.5535, 0.6089, 0.9016], ["O", 0.469, 0.8081, 0.6855], ["Nd", 0.9649, 0.8324, 0.8732], ["O", 0.2917, 0.2993, 0.69], ["O", 0.7871, 0.5203, 0.7459], ["Nd", 0.3413, 0.5281, 0.9274], ["Nd", 0.7357, 0.3876, 0.8635], ["Nd", 0.864, 0.7636, 0.7903], ["O", 0.5373, 0.3367, 0.8951], ["Ti", 0.0928, 0.2458, 0.8824], ["O", 0.8674, 0.7992, 0.9187], ["Ti", 0.0144, 0.853, 0.9441], ["O", 0.8189, 0.278, 0.8111], ["O", 0.6184, 0.353, 0.7908], ["O", 0.9624, 0.9147, 0.7372], ["O", 0.015, 0.0023, 0.9624], ["O", 0.4821, 0.2229, 0.8446], ["Nd", 0.4847, 0.1543, 0.9275], ["Ti", 0.1056, 0.1025, 0.8165], ["Ti", 0.1479, 0.344, 0.7051], ["O", 0.2886, 0.5435, 0.7018], ["O", 0.8669, 0.687, 0.6414], ["Ti", 0.3933, 0.3017, 0.8684], ["O", 0.4171, 0.615, 0.799], ["Ti", 0.8331, 0.3228, 0.9446], ["O", 0.3157, 0.1612, 0.9585], ["O", 0.2387, 0.673, 0.9114], ["O", 0.5093, 0.9878, 0.6429], ["Ti", 0.0074, 0.6705, 0.6592], ["O", 0.0011, 0.0125, 0.6407], ["O", 0.325, 0.6755, 0.963], ["O", 0.5967, 0.283, 0.6394], ["O", 0.9751, 0.4787, 0.8486], ["O", 0.2779, 0.1559, 0.7423], ["O", 0.871, 0.217, 0.6379], ["O", 0.4333, 0.0551, 0.7873], ["O", 0.1329, 0.9828, 0.9169], ["Ti", 0.3607, 0.8764, 0.7737], ["O", 0.9842, 0.4687, 0.9593], ["Ti", 0.9863, 0.3338, 0.8253], ["O", 0.6829, 0.8091, 0.9611], ["Ti", 0.3981, 0.2974, 0.7191], ["O", 0.975, 0.626, 0.8935], ["O", 0.6897, 0.6404, 0.699], ["Ti", 0.7869, 0.3926, 0.7731], ["O", 0.2307, 0.8721, 0.7485], ["O", 0.9991, 0.1296, 0.9106], ["O", 0.1543, 0.4909, 0.8136], ["O", 0.1891, 0.182, 0.8547], ["O", 0.5762, 0.3507, 0.7059], ["Nd", 0.529, 0.6853, 0.7208], ["Ti", 0.1673, 0.1587, 0.937], ["O", 0.7254, 0.9371, 0.7029], ["Ti", 0.1054, 0.5865, 0.8835], ["O", 0.4916, 0.8664, 0.8127], ["Ti", 0.6117, 0.6622, 0.8647], ["O", 0.7782, 0.3096, 0.9078], ["O", 0.7098, 0.1601, 0.6819], ["O", 0.3068, 0.2313, 0.8023], ["O", 0.144, 0.8308, 0.6379], ["O", 0.8826, 0.6812, 0.9639], ["O", 0.1719, 0.8266, 0.9595], ["O", 0.474, 0.8185, 0.7565], ["O", 0.7858, 0.418, 0.6787], ["O", 0.7446, 0.8489, 0.8742], ["Nd", 0.6944, 0.5644, 0.9318], ["O", 0.0985, 0.3038, 0.7414], ["Ti", 0.067, 0.6345, 0.8198], ["Ti", 0.5933, 0.2361, 0.6762], ["O", 0.4965, 0.8132, 0.918], ["O", 0.4185, 0.4422, 0.7394], ["O", 0.047, 0.2162, 0.802], ["O", 0.9487, 0.9608, 0.8312]]}, "structure_after_r2scan": {"lattice_angstrom": [[9.567, 5.524, 0.0], [-9.567, 5.524, 0.0], [0.0, 0.0, 46.618]], "sites_fractional": [["Ga", 0.0004, 0.5023, 0.6017], ["Ga", 0.1652, 0.8372, 0.5997], ["Ga", 0.9996, 0.0025, 0.6027], ["Ga", 0.167, 0.3325, 0.6018], ["Ga", 0.3318, 0.6688, 0.6016], ["Ga", 0.3278, 0.1619, 0.6036], ["Ga", 0.4991, 0.5017, 0.5958], ["Ga", 0.6699, 0.8437, 0.6055], ["Ga", 0.5034, 0.0017, 0.6034], ["Ga", 0.6616, 0.33, 0.6033], ["Ga", 0.8375, 0.671, 0.603], ["Ga", 0.8371, 0.1731, 0.6015], ["N", 0.1654, 0.6689, 0.5876], ["N", 0.3374, 0.0022, 0.5885], ["N", 0.1666, 0.166, 0.5876], ["N", 0.3327, 0.5017, 0.5877], ["N", 0.5019, 0.8338, 0.589], ["N", 0.4952, 0.3318, 0.5889], ["N", 0.6682, 0.6724, 0.5906], ["N", 0.8337, 0.0036, 0.5886], ["N", 0.6671, 0.1686, 0.5882], ["N", 0.8289, 0.4991, 0.5892], ["N", 0.9976, 0.8367, 0.5872], ["N", 0.0052, 0.3398, 0.5877], ["Ga", 0.1662, 0.6667, 0.546], ["Ga", 0.3347, 0.0007, 0.5466], ["Ga", 0.1665, 0.166, 0.5464], ["Ga", 0.3314, 0.4999, 0.5456], ["Ga", 0.501, 0.8341, 0.547], ["Ga", 0.499, 0.3309, 0.5461], ["Ga", 0.6691, 0.67, 0.5466], ["Ga", 0.8337, 0.0006, 0.5468], ["Ga", 0.6666, 0.1666, 0.5466], ["Ga", 0.8325, 0.4996, 0.5469], ["Ga", 0.9997, 0.8345, 0.546], ["Ga", 0.0007, 0.3342, 0.5462], ["N", 0.0, 0.5, 0.5324], ["N", 0.1667, 0.8333, 0.5324], ["N", 0.0, 0.0, 0.5324], ["N", 0.1667, 0.3333, 0.5324], ["N", 0.3333, 0.6667, 0.5324], ["N", 0.3333, 0.1667, 0.5324], ["N", 0.5, 0.5, 0.5324], ["N", 0.6667, 0.8333, 0.5324], ["N", 0.5, 0.0, 0.5324], ["N", 0.6667, 0.3333, 0.5324], ["N", 0.8333, 0.6667, 0.5324], ["N", 0.8333, 0.1667, 0.5324], ["Ga", 0.0, 0.5, 0.4904], ["Ga", 0.1667, 0.8333, 0.4904], ["Ga", 0.0, 0.0, 0.4904], ["Ga", 0.1667, 0.3333, 0.4904], ["Ga", 0.3333, 0.6667, 0.4904], ["Ga", 0.3333, 0.1667, 0.4904], ["Ga", 0.5, 0.5, 0.4904], ["Ga", 0.6667, 0.8333, 0.4904], ["Ga", 0.5, 0.0, 0.4904], ["Ga", 0.6667, 0.3333, 0.4904], ["Ga", 0.8333, 0.6667, 0.4904], ["Ga", 0.8333, 0.1667, 0.4904], ["N", 0.1667, 0.6667, 0.4767], ["N", 0.3333, 1.0, 0.4767], ["N", 0.1667, 0.1667, 0.4767], ["N", 0.3333, 0.5, 0.4767], ["N", 0.5, 0.8333, 0.4767], ["N", 0.5, 0.3333, 0.4767], ["N", 0.6667, 0.6667, 0.4767], ["N", 0.8333, 1.0, 0.4767], ["N", 0.6667, 0.1667, 0.4767], ["N", 0.8333, 0.5, 0.4767], ["N", 0.0, 0.8333, 0.4767], ["N", 1.0, 0.3333, 0.4767], ["Ga", 0.1667, 0.6667, 0.4347], ["Ga", 0.3333, 1.0, 0.4347], ["Ga", 0.1667, 0.1667, 0.4347], ["Ga", 0.3333, 0.5, 0.4347], ["Ga", 0.5, 0.8333, 0.4347], ["Ga", 0.5, 0.3333, 0.4347], ["Ga", 0.6667, 0.6667, 0.4347], ["Ga", 0.8333, 1.0, 0.4347], ["Ga", 0.6667, 0.1667, 0.4347], ["Ga", 0.8333, 0.5, 0.4347], ["Ga", 0.0, 0.8333, 0.4347], ["Ga", 1.0, 0.3333, 0.4347], ["N", 0.0, 0.5, 0.421], ["N", 0.1667, 0.8333, 0.421], ["N", 0.0, 0.0, 0.421], ["N", 0.1667, 0.3333, 0.421], ["N", 0.3333, 0.6667, 0.421], ["N", 0.3333, 0.1667, 0.421], ["N", 0.5, 0.5, 0.421], ["N", 0.6667, 0.8333, 0.421], ["N", 0.5, 0.0, 0.421], ["N", 0.6667, 0.3333, 0.421], ["N", 0.8333, 0.6667, 0.421], ["N", 0.8333, 0.1667, 0.421], ["Ga", 0.0, 0.5, 0.379], ["Ga", 0.1667, 0.8333, 0.379], ["Ga", 0.0, 0.0, 0.379], ["Ga", 0.1667, 0.3333, 0.379], ["Ga", 0.3333, 0.6667, 0.379], ["Ga", 0.3333, 0.1667, 0.379], ["Ga", 0.5, 0.5, 0.379], ["Ga", 0.6667, 0.8333, 0.379], ["Ga", 0.5, 0.0, 0.379], ["Ga", 0.6667, 0.3333, 0.379], ["Ga", 0.8333, 0.6667, 0.379], ["Ga", 0.8333, 0.1667, 0.379], ["N", 0.1667, 0.6667, 0.3653], ["N", 0.3333, 1.0, 0.3653], ["N", 0.1667, 0.1667, 0.3653], ["N", 0.3333, 0.5, 0.3653], ["N", 0.5, 0.8333, 0.3653], ["N", 0.5, 0.3333, 0.3653], ["N", 0.6667, 0.6667, 0.3653], ["N", 0.8333, 1.0, 0.3653], ["N", 0.6667, 0.1667, 0.3653], ["N", 0.8333, 0.5, 0.3653], ["N", 0.0, 0.8333, 0.3653], ["N", 1.0, 0.3333, 0.3653], ["H", 0.3333, 1.0, 0.3434], ["H", 0.1667, 0.1667, 0.3434], ["H", 0.3333, 0.5, 0.3434], ["H", 0.5, 0.8333, 0.3434], ["H", 0.6667, 0.6667, 0.3434], ["H", 0.6667, 0.1667, 0.3434], ["H", 0.8333, 0.5, 0.3434], ["H", 0.0, 0.8333, 0.3434], ["H", 1.0, 0.3333, 0.3434], ["Ga", 0.0005, 0.4984, 0.9993], ["Ga", 0.168, 0.8323, 0.9995], ["Ga", 0.9999, 0.9981, 0.0006], ["Ga", 0.1655, 0.3299, 0.9985], ["Ga", 0.3361, 0.6695, 0.0013], ["Ga", 0.3287, 0.1647, 1.0], ["Ga", 0.5002, 0.4983, 0.9975], ["Ga", 0.6673, 0.8254, 0.9986], ["Ga", 0.4997, 0.9996, 0.0009], ["Ga", 0.6671, 0.334, 0.0013], ["Ga", 0.8387, 0.6679, 0.9998], ["Ga", 0.8317, 0.1626, 0.9999], ["N", 0.1656, 0.6652, 0.0135], ["N", 0.3318, 0.9995, 0.0138], ["N", 0.1651, 0.1659, 0.0141], ["N", 0.3331, 0.4988, 0.0125], ["N", 0.5046, 0.8348, 0.0139], ["N", 0.4979, 0.3308, 0.0129], ["N", 0.6678, 0.66, 0.0136], ["N", 0.8325, 0.9972, 0.0132], ["N", 0.6668, 0.1661, 0.0139], ["N", 0.8352, 0.4995, 0.0139], ["N", 0.0039, 0.8344, 0.014], ["N", 0.9998, 0.3305, 0.0131], ["Ga", 0.166, 0.6665, 0.0555], ["Ga", 0.3327, 0.0001, 0.0556], ["Ga", 0.1664, 0.1668, 0.0557], ["Ga", 0.3334, 0.4993, 0.0549], ["Ga", 0.5014, 0.8339, 0.0556], ["Ga", 0.4996, 0.3335, 0.0552], ["Ga", 0.6666, 0.6654, 0.0551], ["Ga", 0.833, 0.9994, 0.0553], ["Ga", 0.6668, 0.1665, 0.0557], ["Ga", 0.834, 0.5005, 0.0556], ["Ga", 0.0007, 0.8335, 0.0557], ["Ga", 0.0004, 0.333, 0.0551], ["N", 0.0, 0.5, 0.0694], ["N", 0.1667, 0.8333, 0.0694], ["N", 0.0, 0.0, 0.0694], ["N", 0.1667, 0.3333, 0.0694], ["N", 0.3333, 0.6667, 0.0694], ["N", 0.3333, 0.1667, 0.0694], ["N", 0.5, 0.5, 0.0694], ["N", 0.6667, 0.8333, 0.0694], ["N", 0.5, 0.0, 0.0694], ["N", 0.6667, 0.3333, 0.0694], ["N", 0.8333, 0.6667, 0.0694], ["N", 0.8333, 0.1667, 0.0694], ["Ga", 0.0, 0.5, 0.1114], ["Ga", 0.1667, 0.8333, 0.1114], ["Ga", 0.0, 0.0, 0.1114], ["Ga", 0.1667, 0.3333, 0.1114], ["Ga", 0.3333, 0.6667, 0.1114], ["Ga", 0.3333, 0.1667, 0.1114], ["Ga", 0.5, 0.5, 0.1114], ["Ga", 0.6667, 0.8333, 0.1114], ["Ga", 0.5, 0.0, 0.1114], ["Ga", 0.6667, 0.3333, 0.1114], ["Ga", 0.8333, 0.6667, 0.1114], ["Ga", 0.8333, 0.1667, 0.1114], ["N", 0.1667, 0.6667, 0.1252], ["N", 0.3333, 1.0, 0.1252], ["N", 0.1667, 0.1667, 0.1252], ["N", 0.3333, 0.5, 0.1252], ["N", 0.5, 0.8333, 0.1252], ["N", 0.5, 0.3333, 0.1252], ["N", 0.6667, 0.6667, 0.1252], ["N", 0.8333, 1.0, 0.1252], ["N", 0.6667, 0.1667, 0.1252], ["N", 0.8333, 0.5, 0.1252], ["N", 0.0, 0.8333, 0.1252], ["N", 1.0, 0.3333, 0.1252], ["Ga", 0.1667, 0.6667, 0.1671], ["Ga", 0.3333, 1.0, 0.1671], ["Ga", 0.1667, 0.1667, 0.1671], ["Ga", 0.3333, 0.5, 0.1671], ["Ga", 0.5, 0.8333, 0.1671], ["Ga", 0.5, 0.3333, 0.1671], ["Ga", 0.6667, 0.6667, 0.1671], ["Ga", 0.8333, 1.0, 0.1671], ["Ga", 0.6667, 0.1667, 0.1671], ["Ga", 0.8333, 0.5, 0.1671], ["Ga", 0.0, 0.8333, 0.1671], ["Ga", 1.0, 0.3333, 0.1671], ["N", 0.0, 0.5, 0.1809], ["N", 0.1667, 0.8333, 0.1809], ["N", 0.0, 0.0, 0.1809], ["N", 0.1667, 0.3333, 0.1809], ["N", 0.3333, 0.6667, 0.1809], ["N", 0.3333, 0.1667, 0.1809], ["N", 0.5, 0.5, 0.1809], ["N", 0.6667, 0.8333, 0.1809], ["N", 0.5, 0.0, 0.1809], ["N", 0.6667, 0.3333, 0.1809], ["N", 0.8333, 0.6667, 0.1809], ["N", 0.8333, 0.1667, 0.1809], ["Ga", 0.0, 0.5, 0.2228], ["Ga", 0.1667, 0.8333, 0.2228], ["Ga", 0.0, 0.0, 0.2228], ["Ga", 0.1667, 0.3333, 0.2228], ["Ga", 0.3333, 0.6667, 0.2228], ["Ga", 0.3333, 0.1667, 0.2228], ["Ga", 0.5, 0.5, 0.2228], ["Ga", 0.6667, 0.8333, 0.2228], ["Ga", 0.5, 0.0, 0.2228], ["Ga", 0.6667, 0.3333, 0.2228], ["Ga", 0.8333, 0.6667, 0.2228], ["Ga", 0.8333, 0.1667, 0.2228], ["N", 0.1667, 0.6667, 0.2366], ["N", 0.3333, 1.0, 0.2366], ["N", 0.1667, 0.1667, 0.2366], ["N", 0.3333, 0.5, 0.2366], ["N", 0.5, 0.8333, 0.2366], ["N", 0.5, 0.3333, 0.2366], ["N", 0.6667, 0.6667, 0.2366], ["N", 0.8333, 1.0, 0.2366], ["N", 0.6667, 0.1667, 0.2366], ["N", 0.8333, 0.5, 0.2366], ["N", 0.0, 0.8333, 0.2366], ["N", 1.0, 0.3333, 0.2366], ["H", 0.3333, 1.0, 0.2585], ["H", 0.1667, 0.1667, 0.2585], ["H", 0.3333, 0.5, 0.2585], ["H", 0.5, 0.8333, 0.2585], ["H", 0.6667, 0.6667, 0.2585], ["H", 0.6667, 0.1667, 0.2585], ["H", 0.8333, 0.5, 0.2585], ["H", 0.0, 0.8333, 0.2585], ["H", 1.0, 0.3333, 0.2585], ["O", 0.605, 0.0716, 0.8699], ["O", 0.7331, 0.6291, 0.871], ["Nd", 0.7454, 0.022, 0.8364], ["Nd", 0.8561, 0.1106, 0.7418], ["O", 0.4726, 0.9999, 0.9616], ["O", 0.696, 0.8832, 0.6451], ["O", 0.4463, 0.4916, 0.8568], ["O", 0.4548, 0.7593, 0.8606], ["Ti", 0.3027, 0.6859, 0.6762], ["Nd", 0.77, 0.9577, 0.9268], ["O", 0.7865, 0.2687, 0.7541], ["O", 0.6726, 0.7811, 0.8219], ["O", 0.9617, 0.7327, 0.8243], ["O", 0.1946, 0.7261, 0.8551], ["O", 0.3649, 0.9688, 0.9074], ["Ti", 0.4557, 0.2401, 0.8039], ["O", 0.8126, 0.1601, 0.9595], ["O", 0.4308, 0.098, 0.6883], ["Ti", 0.3433, 0.7076, 0.8277], ["O", 0.9563, 0.2337, 0.8578], ["Ti", 0.3435, 0.8411, 0.9409], ["O", 0.1282, 0.4445, 0.8953], ["Ti", 0.1502, 0.0019, 0.7502], ["O", 0.495, 0.4908, 0.9581], ["O", 0.2727, 0.2982, 0.9058], ["O", 0.3144, 0.6445, 0.64], ["Ti", 0.8829, 0.3413, 0.6666], ["O", 0.7629, 0.9842, 0.7844], ["O", 0.6771, 0.3337, 0.9608], ["O", 0.991, 0.5169, 0.6418], ["O", 0.2241, 0.7508, 0.8008], ["O", 0.954, 0.4926, 0.7967], ["O", 0.9447, 0.7008, 0.6954], ["Ti", 0.268, 0.9738, 0.6699], ["O", 0.0193, 0.3975, 0.6916], ["Ti", 0.5825, 0.8036, 0.7889], ["O", 0.1073, 0.0187, 0.788], ["Ti", 0.7713, 0.5523, 0.7097], ["Ti", 0.1533, 0.1681, 0.6616], ["O", 0.1678, 0.31, 0.9589], ["Ti", 0.4689, 0.9103, 0.8857], ["O", 0.1451, 0.9979, 0.6886], ["Ti", 0.6321, 0.9732, 0.6689], ["O", 0.203, 0.7741, 0.6824], ["O", 0.2916, 0.1242, 0.6426], ["O", 0.6523, 0.728, 0.7639], ["Nd", 0.2517, 0.4293, 0.7814], ["O", 0.1845, 0.3147, 0.6401], ["Nd", 0.8858, 0.8847, 0.6852], ["O", 0.0318, 0.1652, 0.6913], ["O", 0.5431, 0.6437, 0.9048], ["O", 0.4764, 0.8227, 0.6862], ["Nd", 0.9421, 0.8383, 0.8699], ["O", 0.295, 0.3122, 0.6917], ["O", 0.8118, 0.5439, 0.7475], ["Nd", 0.3296, 0.526, 0.9294], ["Nd", 0.7059, 0.3264, 0.8636], ["Nd", 0.8664, 0.8276, 0.7895], ["O", 0.5396, 0.3505, 0.8958], ["Ti", 0.0968, 0.2713, 0.8847], ["O", 0.8654, 0.8109, 0.9169], ["Ti", 0.021, 0.833, 0.9365], ["O", 0.7879, 0.2557, 0.8227], ["O", 0.6254, 0.3691, 0.7909], ["O", 0.9661, 0.9412, 0.7395], ["O", 0.0147, 0.9968, 0.9606], ["O", 0.4743, 0.2492, 0.8433], ["Nd", 0.4789, 0.1807, 0.9311], ["Ti", 0.113, 0.1424, 0.8181], ["Ti", 0.1488, 0.3538, 0.7057], ["O", 0.2899, 0.5565, 0.7023], ["O", 0.8668, 0.6937, 0.642], ["Ti", 0.3957, 0.3283, 0.87], ["O", 0.4151, 0.6341, 0.8016], ["Ti", 0.8315, 0.3256, 0.9452], ["O", 0.3081, 0.1636, 0.9599], ["O", 0.2742, 0.7034, 0.9092], ["O", 0.5187, 0.9944, 0.6424], ["Ti", 0.0057, 0.6787, 0.6603], ["O", 0.0048, 0.0194, 0.642], ["O", 0.3424, 0.6954, 0.9621], ["O", 0.6129, 0.3003, 0.6414], ["O", 0.96, 0.4946, 0.8544], ["O", 0.299, 0.1748, 0.7432], ["O", 0.8629, 0.2165, 0.6393], ["O", 0.4187, 0.0736, 0.7901], ["O", 0.1338, 0.996, 0.915], ["Ti", 0.3603, 0.8933, 0.7776], ["O", 0.9845, 0.4715, 0.9599], ["Ti", 0.9771, 0.358, 0.828], ["O", 0.6824, 0.8022, 0.961], ["Ti", 0.405, 0.3274, 0.722], ["O", 0.0228, 0.7011, 0.9042], ["O", 0.694, 0.6593, 0.7018], ["Ti", 0.7924, 0.406, 0.7732], ["O", 0.2213, 0.8864, 0.7529], ["O", 0.0008, 0.146, 0.912], ["O", 0.1696, 0.5128, 0.8235], ["O", 0.1947, 0.2144, 0.8552], ["O", 0.5805, 0.3688, 0.7086], ["Nd", 0.5311, 0.7057, 0.7225], ["Ti", 0.1531, 0.1522, 0.9378], ["O", 0.7301, 0.9511, 0.704], ["Ti", 0.1124, 0.6177, 0.8876], ["O", 0.4835, 0.8864, 0.8118], ["Ti", 0.6065, 0.688, 0.8679], ["O", 0.7834, 0.322, 0.9088], ["O", 0.7106, 0.1748, 0.6838], ["O", 0.3075, 0.2741, 0.8016], ["O", 0.1452, 0.8364, 0.6386], ["O", 0.8826, 0.6859, 0.9613], ["O", 0.1817, 0.8328, 0.9586], ["O", 0.4652, 0.8317, 0.7575], ["O", 0.7963, 0.4381, 0.6819], ["O", 0.7454, 0.8805, 0.8755], ["Nd", 0.6876, 0.5828, 0.9288], ["O", 0.0958, 0.3132, 0.742], ["Ti", 0.0556, 0.6421, 0.823], ["Ti", 0.5969, 0.2536, 0.6787], ["O", 0.5387, 0.8911, 0.9179], ["O", 0.4114, 0.4668, 0.7422], ["O", 0.0433, 0.2483, 0.8036], ["O", 0.9549, 0.9896, 0.8318]]}, "definitions": "The barrier for holes is the channel's valence edge less the insulator's, and that for electrons is the insulator's conduction edge less the channel's. By our own rule, the glass's valence edge passes over one filled level for every 20 anions, which in oxides usually puts it 0.2 to 0.7 eV under the highest, and with nitrogen can put it further. Its conduction edge passes over up to as many empty levels that are spread over fewer than ten atoms.", "run_times": ["r²SCAN and HSE06 on the channel's crystal in our DFT code (4 atoms): 11 s on 16 vCPUs (Intel Xeon).", "melt, quench and vibrations of the glass with PET-MAD, 6 runs (97 atoms): 1,453 to 2,332 s each on 4 vCPUs (AMD EPYC).", "r²SCAN relaxation of the glass in our DFT code, 6 runs (97 atoms): 340 to 1,098 s each on 16 vCPUs (Intel Xeon).", "levels of the glass in our DFT code, once with HSE06 and twice with dielectric-dependent PBE0, 6 runs (97 atoms): 421 to 901 s each on 16 vCPUs (Intel Xeon).", "melt and quench of the insulator on the channel with PET-MAD, 10 runs (291 atoms): 588 to 1,974 s each on 16 vCPUs (AMD EPYC, Intel Xeon).", "r²SCAN relaxation of the stack in our DFT code, 10 runs (381 atoms): 608 to 1,703 s each on 16 vCPUs (Intel Xeon)."]}